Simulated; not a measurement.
{"formula": "(VO)2P2O7", "space_group": "Pbcn", "property": "magnetic ordering temperature, exchange couplings and magnons", "method": {"name": "r²SCAN+U (U = 1 eV on V) fit to collinear orders' energies, with a classical Monte Carlo", "program": "The DFT code and UppASD 6.0.2", "known_error": "On oxides and fluorides with a U it was mostly too low, and came within a quarter of the measured ordering temperature for 7 of 9 in our first test but only 1 of 11 in a second, where it gave 0.1 to 2 times the measured one, and it was far too high for a ferromagnetic iodide."}, "notes": ["The couplings are from the energies of collinear orders, with the relaxed crystal held. 24 runs were made, in cells of up to 104 atoms. The k-meshes have 8 to 27 points.", "The magnons are from linear spin-wave theory without anisotropy.", "The Curie–Weiss temperature is much rougher than an ordering temperature, and can have the wrong sign where couplings compete.", "A coupling's neighbours are the number of such pairs that an atom of its first site has, on average.", "With the same couplings, quantum spins S would have mean-field and Curie–Weiss temperatures (S + 1)/S times as large as these classical ones.", "With a U the couplings and magnons may still be too strong. Classical spins order too low, which can hide that in the temperature.", "The remaining notes are on the crystal's structure and ground state.", "The measured crystal that matches it was made under high pressure, and may be only metastable at normal pressure.", "r²SCAN+U can choose the wrong magnetic order, or give one to a crystal that really has none.", "A U can give moments to a compound with one d electron that really has none, as it does the metal SrVO₃, and VO₂, whose ions really pair."], "caution": "Some of these results are doubtful; see the notes after them.", "structure": {"cell": {"a": 8.396, "b": 9.525, "c": 7.448}, "sites": [["V", "8d", 0.1905, 0.0036, 0.0352], ["P", "8d", -0.0023, 0.2993, 0.543], ["O", "4c", 0, 0.6625, 0.25], ["O", "8d", 0.0001, 0.1368, 0.5282], ["O", "8d", 0.1554, 0.3524, 0.0358], ["O", "8d", 0.1446, 0.3641, 0.4626], ["O", "8d", 0.1808, 0.0316, 0.2489]], "relaxed_in": "r²SCAN+U (U = 1 eV on V)", "starting_structure": "a measured one from the Crystallography Open Database"}, "values": {"neel_temperature_K": 7.8, "mean_field_temperature_K": 24, "curie_weiss_temperature_K": -15, "model_keeps_the_order": true, "magnon_bandwidth_meV": 12, "fastest_magnon_speed_km_per_s": 5.4, "slowest_magnon_speed_km_per_s": 0.74, "mean_spins_with_what_they_induce_μB": {"V": 1.0}, "chief_couplings": [{"pair": "V–V", "distance_Å": 3.24, "neighbours": 1, "spins": "opposed", "J_meV": -0.99}, {"pair": "V–V", "distance_Å": 3.72, "neighbours": 2, "spins": "parallel", "J_meV": 0.43}, {"pair": "V–V", "distance_Å": 4.52, "neighbours": 1, "spins": "opposed", "J_meV": -0.1}, {"pair": "V–V", "distance_Å": 4.87, "neighbours": 2, "spins": "opposed", "J_meV": 0.1}, {"pair": "V–V", "distance_Å": 5.22, "neighbours": 1, "spins": "opposed", "J_meV": -4.15}, {"pair": "V–V", "distance_Å": 5.32, "neighbours": 1, "spins": "opposed", "J_meV": 0.02}, {"pair": "V–V", "distance_Å": 6.1, "neighbours": 1, "spins": "opposed", "J_meV": -0.01}, {"pair": "V–V", "distance_Å": 6.18, "neighbours": 2, "spins": "opposed", "J_meV": 0.01}, {"pair": "V–V", "distance_Å": 6.32, "neighbours": 2, "spins": "parallel", "J_meV": 0.1}, {"pair": "V–V", "distance_Å": 6.42, "neighbours": 2, "spins": "parallel", "J_meV": 0.02}, {"pair": "V–V", "distance_Å": 7.11, "neighbours": 2, "spins": "parallel", "J_meV": 0.01}]}, "ground_state": {"method": "r²SCAN+U", "program": "dft", "energy_above_hull_meV_per_atom": 7, "magnetic_order": "antiferromagnetic"}, "notes_on_the_results": {"notes": ["They are fitted to E = −Σ J e·e over pairs of unit vectors, so a positive J favours parallel spins. There are 15 couplings, out to 7.4 Å, which take in those of longer bonds. Of the couplings, 4 are too small to tell from none, and taken as none. The fit misses the energies by 0.01 meV per spin, where those energies span 6.2 meV per spin.", "All of one atom's couplings add up to: V +6.14 meV. In such a sum each counts as positive where it favours this order. In the model, parallel spins lie 5.0 meV per spin above this order, with the structure held.", "In the model this order is stable against every small turn, so no spiral, canting or other order lies lower.", "In one direction its order has next to no stiffness, since its layers or chains are hardly coupled or since couplings cancel, and a lone layer or chain of such spins never quite orders. So the Monte Carlo's figure is only an estimate: the temperature at which the order spreads across the finite sample that was simulated, or across one of its layers. Whether and where the real crystal orders would depend on its anisotropy and on quantum fluctuations, which are left out."]}, "run_times": {"this_property": ["r²SCAN+U single point, 24 runs (spin-polarised): from 17 s (52 atoms, 3×3×3 k-mesh) to 51 s (104 atoms, 8 k-points) on 16 vCPUs, summing to 13 min.", "UppASD, classical Heisenberg Monte Carlo temperature scan with the model's ground state and spin waves (8 spins and 68 couplings per cell, supercells of some thousands of spins): 37 s on 16 vCPUs (AMD EPYC).", "Together these used 3.6 vCPU-hours."]}}